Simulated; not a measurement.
{"formula": "BaSrNF", "space_group": "R3m", "property": "surface energy and band edges", "of": {"face": "(0 0 0 1)", "terminations": ["F, with Sr at 1.54 Å beneath it as cut", "Ba, with N at 1.48 Å beneath it as cut"]}, "method": {"name": "r²SCAN on a slab", "program": "dft"}, "notes": ["The cut breaks 24.1 Ba–F (3.09 Å) bonds per nm², for the two new faces together.", "The slab's two sides differ, so its energy and stress are their means, and any pair of numbers is in the order of the terminations.", "The slab is bare and stoichiometric. A learned potential (PET-OMat) chose its cut.", "The remaining notes are on the crystal's structure and ground state.", "The gap in r²SCAN is typically 20 to 30% too narrow, by our tests."], "caution": "Some of these results are doubtful; see the notes after them.", "structure": {"cell": {"a": 3.795, "c": 19.904}, "sites": [["Ba", "3a", 0, 0, 0], ["Sr", "3a", 0, 0, 0.1864], ["N", "3a", 0, 0, 0.5921], ["F", "3a", 0, 0, 0.776]], "relaxed_in": "r²SCAN", "starting_structure": "a calculated one from the Alexandria database", "slab": {"atoms": 12, "thickness_A": 19.9, "surface_cell": {"a": 3.79, "b": 3.79, "gamma": 120.0}}}, "values": {"mean_surface_energy_J_per_m2": null, "ionisation_energy_eV": null, "electron_affinity_eV": null}, "ground_state": {"method": "r²SCAN", "program": "dft", "energy_above_hull_meV_per_atom": 16, "magnetic_order": "none"}, "notes_on_the_results": {"notes": ["As cut, the slab has an electric field inside, from a polar cut or from charge that passes between its sides, and it wasn't relaxed. Another termination of this face needn't have one. Such a field tilts a slab's levels, and makes its energy depend on its thickness. So its figures are unreliable, and none is given as a value."], "on_the_method": {"known_error": "None applies, since it gives no value."}}, "run_times": {"this_property": ["The learned potential PET-OMat, first guess at the structure, which DFT may not use (4 atoms): 13 s on 4 vCPUs (AMD EPYC).", "The learned potential PET-OMat, screening and relaxations of candidate slabs, 6 runs (at most 128 atoms): from 26 s (1 face) to 2.3 min (13 faces) on 16 vCPUs (AMD EPYC), summing to 5.3 min.", "r²SCAN single point, 19 runs: from 11 s (24 atoms, 24 k-points, cell with vacuum) to 4.1 min (80 atoms, 40 k-points, cell with vacuum) on 16 vCPUs (AMD EPYC), summing to 20 min.", "r²SCAN single point, 15 runs: from 6 s (4 atoms, 144 k-points) to 98 s (4 atoms, 2,400 k-points) on 4 vCPUs (AMD EPYC), summing to 6.9 min.", "r²SCAN relaxation in a fixed cell, 2 runs (cell with vacuum): 20 s (28 atoms, 9 k-points, 5 steps) and 66 s (40 atoms, 16 k-points, 8 steps) on 16 vCPUs (AMD EPYC).", "r²SCAN single point with band energies (40 atoms, 25 k-points, bands at 20 k-points, cell with vacuum): 64 s on 16 vCPUs (AMD EPYC).", "r²SCAN single point with band energies (4 atoms, 108 k-points, bands at 1 k-point): 5 s on 4 vCPUs (AMD EPYC).", "HSE06 single point with band energies (4 atoms, 108 k-points, bands at 2 k-points): 11 s on 16 vCPUs (AMD EPYC).", "HSE06 single point (28 atoms, 9 k-points, cell with vacuum): 43 s on 16 vCPUs (AMD EPYC).", "Together these used 8.2 vCPU-hours.", "These runs were for 9 cuts of its faces together."]}}